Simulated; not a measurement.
{"title": "GaCl₃(g) + H* → GaCl₂* + HCl(g), at a surface Ga atom on H-covered GaN(0001)", "sort": "exchange with a surface group", "process": "epitaxy on GaN from the vapour, or its doping, pretreatment or contamination", "equation": "GaCl₃(g) + H* → GaCl₂* + HCl(g)", "surface": "H-covered GaN(0001): the face that ends in Ga. Three top atoms in four bear H. The site is a surface Ga atom. In the equation, * marks a group on the surface.", "molecules": ["gallium trichloride"], "series": [{"series": "exchange with a surface group, as the reaction changes (crystal: GaN; face: (0001); cover of the other sites: H; at a surface Ga atom, with one top atom in four uncovered)", "what_changes": "the reaction", "here": "GaCl₃(g) + H* → GaCl₂* + HCl(g)"}, {"series": "exchange with a surface group, as the crystal changes (reaction: GaCl₃(g) + H* → GaCl₂* + HCl(g); face: (0001); cover of the other sites: H)", "what_changes": "the crystal", "here": "GaN, at a surface Ga atom, with one top atom in four uncovered"}, {"series": "exchange with a surface group, as the face changes (reaction: GaCl₃(g) + H* → GaCl₂* + HCl(g); crystal: GaN; cover of the other sites: H)", "what_changes": "the face", "here": "(0001), at a surface Ga atom, with one top atom in four uncovered"}], "method": {"slab": "The slab has 8 atomic layers, and was built at the bulk's r²SCAN+rVV10 lattice constants. Its lowest two layers are held, as is the underside's ending of H on three dangling bonds in four and BF₃ on the fourth. The top's reconstruction and cover were chosen, and weren't tested against others. For this record DFT relaxed all but the 45 held atoms of the slab's 126 (Ga₄₈B₃N₄₈H₁₈F₉), in a periodic cell of 11.01 by 11.01 Å at 120° (1.05 nm²) that is 27.5 Å high.", "dft": "Plane-wave PAW DFT in our DFT code, with a cutoff of 570 eV (around which the plane waves fade out), a 2×2 mesh of k-points shifted from Γ by 0.5 and 0.5 of a step, Gaussian smearing of 0.02 eV and a dipole correction. Each gas is one molecule in a box, at the same cutoff. Structures were converged on r²SCAN+rVV10's own forces, to 0.03 eV/Å unless a doubt says otherwise, by our optimiser, in which a learned potential only chooses the next point. Each energy is then a single point with a search for lower electronic states, magnetic ones included. The values in HSE06-D3(BJ), rev-vdW-DF2, RPBE and ωB97M-V are such single points on r²SCAN+rVV10's structures, and not those methods' own minima or saddles. RPBE has no dispersion term, so can put a state that dispersion binds, as it does a large adsorbed molecule, far too high.", "search": "Paths were searched with the potential PET-MAD (PET-MAD-S 1.6, learned from r²SCAN without spin), with D3(BJ) added. From 1 choice of reacting atoms it relaxed 101 poses with the bonds half made, tried to climb from 9 of them to saddles, and drove the bonds from 10 other starts, and found 5 paths, repeats included. 2 of the lowest paths were then tried in DFT. The record gives one that runs downhill from the gas if there is one, and otherwise the lowest, preferring those without side reactions. Each saddle has a negative curvature in DFT, and was followed down on both sides. A lower path, or another reaction altogether, may exist. Any barrier between the gas and the path's start wasn't searched for in DFT.", "zero_point_terms": "They are harmonic, from the vibrations of 9 atoms at and around the reacting bonds, with all the others held. Each is for r²SCAN+rVV10's own states, and needn't suit a method whose value is between others.", "warnings": "The optimiser's points go through the program's interface for dynamics, which can warn of a trajectory's energy whenever the search jumps to an unrelated structure. A real change of electronic state at a given structure shows against its single point, and is then listed as a doubt."}, "known_errors": ["This sort of step hasn't been checked against measurements. Where 17 of our saddles' energies from the gas were set against experiments, mostly for small molecules on silicon and metals, r²SCAN+rVV10 was off by 0.38 eV on average (70% of their mean size), and too low in 16. On the same structures the error was 0.30 eV (55%) in rev-vdW-DF2, 0.28 eV (51%) in RPBE.", "In 94 random steps of this kind, a second search with two to four times the tries found a path more than 0.1 eV lower, or one with no barrier, in 6, where barriers averaged 1.0 eV. Six slower ones hadn't ended, and neither search can find a mechanism that wasn't among its routes.", "On our structures, mostly of non-metals, VASP's single points repeated 133 of r²SCAN+rVV10's barriers to 0.008 eV on average (1% of their mean size), and 159 reaction energies to 0.012 eV (1%). A finer k-mesh moved such values by under 0.01 eV on average (under 1%), and by 0.17 eV at most.", "Energies are electronic ones, extrapolated to no smearing, with no zero-point, thermal or entropy terms and no spin–orbit coupling. They hold for this slab and coverage, and the slab's size wasn't varied for this case."], "doubts": ["Some of these results are doubtful; see the notes after them."], "reacting_bonds": {"site_and_mechanism": "the molecule's Cl atom bonds to the surface group's H atom, and the rest of the molecule stays on the surface", "bonds_to_form": ["Cl128–H125"], "bonds_to_break": ["Ga6–H125"], "pairs_that_the_search_drew_together": ["Ga127–Ga6"], "bonds_free_to_break_or_stay": ["Ga127–Cl128"]}, "outcome": "One saddle was found on the path.", "values": [{"quantity": "barrier", "definition": "The energy of the saddle less that of the path's start.", "eV": {"r²SCAN+rVV10": 1.62, "HSE06-D3(BJ)": 1.62, "rev-vdW-DF2": 1.49, "RPBE": 1.59, "ωB97M-V": 1.92}, "agreement": "The slab's 4 methods with dispersion span 0.43 eV, or 27% of r²SCAN+rVV10's value.", "zero_point_term_to_add_eV": {"r²SCAN+rVV10": -0.08}}, {"quantity": "saddle's energy from the gas", "definition": "The energy of the saddle less that of the reactants apart. It's negative where the saddle lies below the gas's level.", "eV": {"r²SCAN+rVV10": -0.06, "HSE06-D3(BJ)": -0.2, "rev-vdW-DF2": 0.06, "RPBE": 1.07, "ωB97M-V": 0.28}, "agreement": "The slab's 4 methods with dispersion disagree on the sign, and span 0.48 eV. RPBE, without dispersion, has the opposite sign to r²SCAN+rVV10.", "zero_point_term_to_add_eV": {"r²SCAN+rVV10": -0.05}}, {"quantity": "reverse barrier", "definition": "The energy of the saddle less that of the path's end.", "eV": {"r²SCAN+rVV10": 1.18, "HSE06-D3(BJ)": 1.23, "rev-vdW-DF2": 1.19, "RPBE": 1.2, "ωB97M-V": 1.41}, "agreement": "The slab's 4 methods with dispersion span 0.23 eV, or 19% of r²SCAN+rVV10's value.", "zero_point_term_to_add_eV": {"r²SCAN+rVV10": -0.07}}, {"quantity": "adsorption energy", "definition": "The energy of the path's start less that of the reactants apart. It's negative where the gas binds, before it reacts. Only places near the reacting sites were searched.", "eV": {"r²SCAN+rVV10": -1.68, "HSE06-D3(BJ)": -1.83, "rev-vdW-DF2": -1.43, "RPBE": -0.52, "ωB97M-V": -1.63}, "agreement": "The slab's 4 methods with dispersion agree on the sign, and span 0.40 eV, or 24% of r²SCAN+rVV10's value. RPBE, without dispersion, has the same sign as r²SCAN+rVV10.", "zero_point_term_to_add_eV": {"r²SCAN+rVV10": 0.03}}, {"quantity": "reaction energy", "definition": "The energy of the products apart less that of the reactants apart. It's negative where the step releases energy. The surface after was relaxed from this path's end, and may not be in its lowest form.", "eV": {"r²SCAN+rVV10": -0.95, "HSE06-D3(BJ)": -1.17, "rev-vdW-DF2": -0.9, "RPBE": -0.26, "ωB97M-V": -0.95}, "agreement": "The slab's 4 methods with dispersion agree on the sign, and span 0.27 eV, or 28% of r²SCAN+rVV10's value. RPBE, without dispersion, has the same sign as r²SCAN+rVV10.", "zero_point_term_to_add_eV": {"r²SCAN+rVV10": -0.02}}, {"quantity": "reaction energy before anything leaves", "definition": "The energy of the path's end less that of the reactants apart.", "eV": {"r²SCAN+rVV10": -1.23, "HSE06-D3(BJ)": -1.43, "rev-vdW-DF2": -1.13, "RPBE": -0.13, "ωB97M-V": -1.13}, "agreement": "The slab's 4 methods with dispersion agree on the sign, and span 0.30 eV, or 24% of r²SCAN+rVV10's value. RPBE, without dispersion, has the same sign as r²SCAN+rVV10.", "zero_point_term_to_add_eV": {"r²SCAN+rVV10": 0.02}}, {"quantity": "desorption energy of what leaves", "definition": "The energy of the products apart less that of the path's end. It includes the surface's relaxation afterwards, and no barrier to it was searched for.", "eV": {"r²SCAN+rVV10": 0.28, "HSE06-D3(BJ)": 0.26, "rev-vdW-DF2": 0.23, "RPBE": -0.14, "ωB97M-V": 0.18}, "agreement": "The slab's 4 methods with dispersion agree on the sign, and span 0.10 eV, or 36% of r²SCAN+rVV10's value. RPBE, without dispersion, has the opposite sign to r²SCAN+rVV10.", "zero_point_term_to_add_eV": {"r²SCAN+rVV10": -0.04}}], "rate_constants": {"about": "log₁₀ of rates in s⁻¹ over one saddle at one site, by harmonic transition-state theory. Each takes its method's energies, and r²SCAN+rVV10's quantum vibrations of the atoms that the zero-point terms cover, with those under 50 cm⁻¹ raised to that. The spread is that of the methods with dispersion. It isn't the whole error, since tunnelling, other paths, anharmonic motion and the other atoms' entropy are left out. None is given where a barrier is too low for the theory, or from a molecule that the method binds by under 3kT. They haven't been checked against measurements, and aren't rates of growth or etching.", "tables": [{"of": "From the gas over the saddle. It's for a free site and an ideal gas at 1 Torr, and holds while adsorbed molecules mostly desorb again. None is given where they would mostly fill the site.", "rates": [{"celsius": 700, "log10_per_second": {"r²SCAN+rVV10": 1.7, "HSE06-D3(BJ)": 2.5, "rev-vdW-DF2": 1.1, "RPBE": -4.1, "ωB97M-V": 0.0}, "spread_in_decades": 2.5}, {"celsius": 900, "log10_per_second": {"r²SCAN+rVV10": 1.8, "HSE06-D3(BJ)": 2.5, "rev-vdW-DF2": 1.3, "RPBE": -3.0, "ωB97M-V": 0.4}, "spread_in_decades": 2.1}, {"celsius": 1100, "log10_per_second": {"r²SCAN+rVV10": 1.9, "HSE06-D3(BJ)": 2.4, "rev-vdW-DF2": 1.5, "RPBE": -2.2, "ωB97M-V": 0.7}, "spread_in_decades": 1.7}]}, {"of": "From the path's start over the saddle. The molecule can desorb instead, so this doesn't rank gases by how readily they react.", "rates": [{"celsius": 700, "log10_per_second": {"r²SCAN+rVV10": 5.1, "HSE06-D3(BJ)": 5.0, "rev-vdW-DF2": 5.7, "RPBE": 5.2, "ωB97M-V": 3.5}, "spread_in_decades": 2.2}, {"celsius": 900, "log10_per_second": {"r²SCAN+rVV10": 6.5, "HSE06-D3(BJ)": 6.5, "rev-vdW-DF2": 7.0, "RPBE": 6.6, "ωB97M-V": 5.2}, "spread_in_decades": 1.8}, {"celsius": 1100, "log10_per_second": {"r²SCAN+rVV10": 7.5, "HSE06-D3(BJ)": 7.5, "rev-vdW-DF2": 7.9, "RPBE": 7.6, "ωB97M-V": 6.4}, "spread_in_decades": 1.5}]}]}, "states": {"about": "All of these are r²SCAN+rVV10's, unless a key names another method. An atom's number is its place in the cell, and a bonded neighbour is any atom within about 1.3 times the sum of the covalent radii, which at a saddle can be a mere contact. Energies count from the surface before the step, with any arriving gas far away. An imaginary wavenumber is from DFT's curvature along a direction that the optimiser's model gave, so its size is a lower limit. Stiff vibrations are the harmonic ones above 1300 cm⁻¹, of the atoms around the reacting bonds alone. A slab's gap and edges are those of the whole thin slab at its k-points, surface states and underside included, so they aren't the material's own. Those points omit Γ, so they can overstate even the slab's gap, and serve only to compare states. Where a molecule has no bound empty level, its LUMO is a state of its box. The dipole is the whole cell's, and is positive where its positive end is on top.", "in_order": [{"state": "the surface before the step", "is": "a minimum", "lengths_Å": {"Ga6–H125": 1.55}, "stiff_vibrations_per_cm": [1991], "bonded_neighbours_Å": {"Ga6": "H125 1.55, N17 1.96, N16 1.98, N20 1.99", "H125": "Ga6 1.55"}, "bader_charges_e": {"Ga6": 1.49, "H125": -0.37}, "gap_eV": {"r²SCAN+rVV10": 3.24, "HSE06-D3(BJ)": 4.14}, "band_edges_from_the_vacuum_eV": {"r²SCAN+rVV10": {"highest_filled": -7.14, "lowest_empty": -3.9}, "HSE06-D3(BJ)": {"highest_filled": -7.67, "lowest_empty": -3.53}}, "dipole_e_Å": 0.63}, {"state": "the arriving gas", "is": "a molecule of GaCl₃", "lengths_Å": {"Ga127–Cl128": 2.1}, "bonded_neighbours_Å": {"Ga127": "Cl129 2.10, Cl128 2.10, Cl130 2.10", "Cl128": "Ga127 2.10"}, "bader_charges_e": {"Ga127": 1.61, "Cl128": -0.54}, "homo_lumo_gap_eV": {"r²SCAN+rVV10": 5.66, "HSE06-D3(BJ)": 6.61}}, {"state": "the path's start", "is": "a minimum", "energy_eV": -1.68, "lengths_Å": {"Cl128–H125": 3.12, "Ga6–H125": 1.72, "Ga127–Ga6": 3.29, "Ga127–Cl128": 2.12}, "stiff_vibrations_per_cm": [1749], "bonded_neighbours_Å": {"Ga6": "H125 1.72, N17 1.91, N16 1.92, N20 1.93", "H125": "Ga127 1.68, Ga6 1.72", "Ga127": "H125 1.68, Cl129 2.12, Cl128 2.12, Cl130 2.31", "Cl128": "Ga127 2.12"}, "bader_charges_e": {"Ga6": 1.59, "H125": -0.45, "Ga127": 1.58, "Cl128": -0.55, "sum over the atoms from the gas": -0.12}, "gap_eV": {"r²SCAN+rVV10": 3.26, "HSE06-D3(BJ)": 4.16}, "dipole_e_Å": 0.38, "other_bonds_since_the_reactants": "Ga1–Cl130 and H125–Ga127 formed"}, {"state": "the saddle", "is": "a saddle", "energy_eV": -0.06, "lengths_Å": {"Cl128–H125": 1.66, "Ga6–H125": 1.99, "Ga127–Ga6": 2.74, "Ga127–Cl128": 2.48}, "angles_deg": {"Ga6–H125–Cl128": 169, "Ga127–Cl128–H125": 46}, "imaginary_wavenumber_per_cm": 935, "stiff_vibrations_per_cm": [1306], "bonded_neighbours_Å": {"Ga6": "N17 1.95, N16 1.95, N20 1.96, H125 1.99", "H125": "Cl128 1.66, Ga127 1.77, Ga6 1.99", "Ga127": "H125 1.77, H119 1.95, Cl129 2.13, Cl130 2.34, Cl128 2.48", "Cl128": "H125 1.66, Ga127 2.48"}, "bader_charges_e": {"Ga6": 1.36, "H125": -0.05, "Ga127": 1.31, "Cl128": -0.49}, "gap_eV": {"r²SCAN+rVV10": 2.83, "HSE06-D3(BJ)": 3.52}, "dipole_e_Å": 0.34, "other_bonds_since_the_reactants": "Ga1–Cl130 and H119–Ga127 formed"}, {"state": "the path's end", "is": "a minimum", "energy_eV": -1.23, "lengths_Å": {"Cl128–H125": 1.37, "Ga6–H125": 3.59, "Ga127–Ga6": 2.46, "Ga127–Cl128": 2.56}, "stiff_vibrations_per_cm": [1854], "bonded_neighbours_Å": {"Ga6": "N17 1.95, N16 1.96, N20 1.96, Ga127 2.46", "H125": "Cl128 1.37", "Ga127": "Cl129 2.14, Cl130 2.46, Cl128 2.56, Ga6 2.46", "Cl128": "H125 1.37, Ga127 2.56"}, "bader_charges_e": {"Ga6": 1.32, "H125": 0.35, "Ga127": 0.94, "Cl128": -0.39}, "gap_eV": {"r²SCAN+rVV10": 3.26, "HSE06-D3(BJ)": 4.1}, "dipole_e_Å": 0.56, "other_bonds_since_the_reactants": "Ga1–Cl130 formed"}, {"state": "the surface after the step", "is": "a minimum", "lengths_Å": {"Ga127–Ga6": 2.44}, "bonded_neighbours_Å": {"Ga6": "N17 1.94, N20 1.96, N16 1.97, Ga127 2.44", "Ga127": "H119 1.97, Cl129 2.13, Cl130 2.44, Ga6 2.44"}, "bader_charges_e": {"Ga6": 1.32, "Ga127": 0.91}, "gap_eV": {"r²SCAN+rVV10": 3.22, "HSE06-D3(BJ)": 3.97}, "band_edges_from_the_vacuum_eV": {"r²SCAN+rVV10": {"highest_filled": -7.39, "lowest_empty": -4.17}, "HSE06-D3(BJ)": {"highest_filled": -7.79, "lowest_empty": -3.81}}, "dipole_e_Å": 0.49, "other_bonds_since_the_reactants": "Ga1–Cl130 and H119–Ga127 formed"}, {"state": "the leaving gas", "is": "a molecule of HCl", "lengths_Å": {"Cl128–H125": 1.28}, "stiff_vibrations_per_cm": [2969], "bonded_neighbours_Å": {"H125": "Cl128 1.28", "Cl128": "H125 1.28"}, "bader_charges_e": {"H125": 0.29, "Cl128": -0.29}, "homo_lumo_gap_eV": {"r²SCAN+rVV10": 7.77, "HSE06-D3(BJ)": 8.29}}]}, "structures": {"about": "Positions in Å of the reacting groups and the atoms that hold them, with the vacuum along +z. The slab is periodic in its plane, so two bonded atoms may be printed a cell apart. The minima and saddles are r²SCAN+rVV10's.", "the path's start": "Ga1 3.66 0.00 16.30; Ga6 3.65 3.16 16.31; N16 4.60 1.59 15.76; N17 1.82 3.17 15.76; N20 4.60 4.75 15.77; H119 6.46 1.62 18.04; H125 3.66 3.13 18.03; Ga127 3.66 2.27 19.47; Cl128 1.86 2.62 20.53; Cl129 5.47 2.63 20.52; Cl130 3.68 0.10 18.66", "the saddle": "Ga1 3.66 -0.01 16.29; Ga6 3.69 3.16 16.45; N16 4.58 1.58 15.71; N17 1.85 3.18 15.80; N20 4.60 4.75 15.77; H119 6.21 1.72 17.95; H125 3.26 3.36 18.38; Ga127 4.61 2.33 18.89; Cl128 2.61 3.40 19.90; Cl129 5.91 2.49 20.57; Cl130 3.74 0.17 18.63", "the path's end": "Ga1 3.66 0.01 16.33; Ga6 3.68 3.16 16.45; N16 4.60 1.59 15.73; N17 1.85 3.17 15.77; N20 4.60 4.75 15.77; H119 6.39 1.66 18.03; H125 1.36 4.06 19.03; Ga127 3.99 2.65 18.83; Cl128 1.92 3.44 20.11; Cl129 5.19 2.73 20.60; Cl130 3.64 0.22 18.63"}, "notes_on_the_results": {"doubts": ["Another proposed path, which might be lower, came to nothing in DFT. It reacted in another way first."]}, "run_times": ["relaxations with the learned potential PET-MAD and D3(BJ) (126 atoms): 36 s on 8 vCPUs (AMD EPYC).", "search for the step's paths with the learned potential PET-MAD and D3(BJ) (130 atoms): 3,163 s on 16 vCPUs (AMD EPYC).", "r²SCAN+rVV10 relaxation in our DFT code, with the learned potential PET-MAD choosing the steps, 3 runs (126 to 130 atoms): 61 to 470 s each on 16 vCPUs (AMD EPYC, Intel Xeon).", "r²SCAN+rVV10 single point in our DFT code, with a search for lower electronic states, 6 runs (126 to 130 atoms): 111 to 749 s each on 16 vCPUs (AMD EPYC, Intel Xeon).", "r²SCAN+rVV10 relaxation of a molecule in our DFT code, with the learned potential PET-MAD choosing the steps, 2 runs (2 to 4 atoms): 28 to 47 s each on 8 vCPUs (AMD EPYC, Intel Xeon).", "r²SCAN+rVV10 single point of a molecule in our DFT code, with a search for lower electronic states, 2 runs (2 to 4 atoms): 22 to 37 s each on 8 vCPUs (AMD EPYC, Intel Xeon).", "r²SCAN+rVV10 search for saddles and their ends in our DFT code, with the learned potential PET-MAD choosing the steps (130 atoms): 9,981 s on 16 vCPUs (AMD EPYC).", "rev-vdW-DF2 single point of a molecule in our DFT code, with a search for lower electronic states, 2 runs (2 to 4 atoms): 19 to 42 s each on 8 vCPUs (AMD EPYC, Intel Xeon).", "RPBE single point of a molecule in our DFT code, with a search for lower electronic states, 2 runs (2 to 4 atoms): 11 to 26 s each on 8 vCPUs (AMD EPYC, Intel Xeon).", "HSE06-D3(BJ) single point of a molecule in our DFT code, with a search for lower electronic states, 2 runs (2 to 4 atoms): 22 to 41 s each on 8 vCPUs (AMD EPYC, Intel Xeon).", "ωB97M-V single point of a molecule in our DFT code, with a search for lower electronic states, 2 runs (2 to 4 atoms): 66 to 97 s each on 8 vCPUs (AMD EPYC, Intel Xeon).", "rev-vdW-DF2 single point in our DFT code, with a search for lower electronic states (126 atoms): 79 s on 16 vCPUs (AMD EPYC).", "RPBE single point in our DFT code, with a search for lower electronic states (126 atoms): 74 s on 16 vCPUs (AMD EPYC).", "HSE06-D3(BJ) single point in our DFT code, with a search for lower electronic states (126 atoms): 25 s on one H200.", "ωB97M-V single point in our DFT code, with a search for lower electronic states (126 atoms): 67 s on one H200.", "rev-vdW-DF2 single points on 4 structures in our DFT code, with a search for lower electronic states (130 atoms): 879 s on 16 vCPUs (Intel Xeon).", "RPBE single points on 4 structures in our DFT code, with a search for lower electronic states (130 atoms): 1,316 s on 16 vCPUs (Intel Xeon).", "HSE06-D3(BJ) single points on 4 structures in our DFT code, with a search for lower electronic states (130 atoms): 3,446 s on 16 vCPUs (AMD EPYC).", "a run of our DFT code that needed more memory (128 atoms): 3,412 s on 16 vCPUs (Intel Xeon).", "ωB97M-V single points on 4 structures in our DFT code, with a search for lower electronic states (130 atoms): 6,644 s on 32 vCPUs (AMD EPYC).", "r²SCAN+rVV10 force constants by finite differences in our DFT code, 5 runs (126 to 130 atoms): 372 to 3,063 s each on 16 vCPUs (AMD EPYC, Intel Xeon).", "r²SCAN+rVV10 force constants by finite differences in our DFT code, 2 runs (2 to 4 atoms): 76 to 98 s each on 8 vCPUs (AMD EPYC, Intel Xeon)."]}